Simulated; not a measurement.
{"material": "amorphous Si₅₅C₂₀H₁₈N₇ at 2.066 g/cm³", "family": "covalent amorphous films", "design": {"base": "Si", "second": "N", "second_percent": 7, "third": "C", "third_percent": 20, "fourth": "H", "fourth_percent": 18, "packing": 86}, "nominal_atomic_percent": {"C": 20.0, "H": 18.0, "N": 7.0, "Si": 55.0}, "method": "One cell of this glass, which learned potentials quenched from the melt and DFT then relaxed. One cell's values scatter about the glass's. Springs hindered gas molecules from forming while it was hot, and where there is Si they also hinder any O from bonding to C or H. The density is an input. So fast a quench leaves far more dangling bonds than a real film has, and the composition may really crystallise or unmix. VASP then calculated the cells in r²SCAN+rVV10 at one k-point, without spin. A cell counts as relaxed if no force is over 0.15 eV/Å. A learned potential proposes how the ions follow a strain or a field, and directions in which it slides are pinned. That can leave one cell's modulus a fifth too high. The moduli are Voigt's averages, an upper bound. Neighbours are counted within 0.4 Å of the sum of their covalent radii but not across four-membered rings, and their means are over the atoms other than hydrogen. The mean bond length averages each kind of bond's median, and leaves out bonds to hydrogen. The formation energy is from the elements' crystals and molecules, whose runs had their own cutoff and k-meshes, with no correction. The electrons' responses are plain r²SCAN's. The spectrum is of independent electrons on a finer mesh, with the empty bands raised by HSE06's shift. The index is at 633 nm, from ε∞ in a finite field, with that spectrum's dispersion. A defect's absorption can pull a cell's index below √ε∞.", "check_against_measurements": {"summary": "Against measurements on deposited films, at their measured densities, this method's mean error, and its root-mean-square error in a change, were: Young's modulus 15% high and 31% (9 cases, and 4 with no value); index 31% high and 76% (10 cases, and 7 with no value); dielectric constant κ 4% low and 23% (13 cases, and 1 with no value). Over amorphous materials of all sorts, they were 1% high and 2% for 50 bond lengths, and 1% high and 13% for 53 coordination numbers. The index did no better than predicting no change. No formation energy or thermal conductivity was compared.", "properties": {"Young's modulus": {"bar": "missed, with an error in a change of 31%, against a bar of 22% and 143% for predicting no change", "least_change_taken_as_resolved": "37%"}, "dielectric constant κ": {"bar": "missed, with an error in a change of 23%, against a bar of 15% and 40% for predicting no change", "least_change_taken_as_resolved": "27%"}, "mean bond length": {"bar": "missed, with an error in a change of 2.7% among films, against a bar of 2% and 22% for predicting no change", "least_change_taken_as_resolved": "4%"}, "mean coordination number": {"bar": "missed, with an error in a change of 13% (15% among films), against a bar of 10% and 69% for predicting no change", "least_change_taken_as_resolved": "17%"}}, "failed": {"refractive index": "an error in a change of 76%, against a bar of 3.5% and 18% for predicting no change"}}, "atoms_in_the_cell": {"C": 23, "H": 21, "N": 7, "Si": 62}, "density_g_per_cm3": 2.066, "youngs_modulus_gpa": 96.277, "mean_coordination": 3.837, "mean_bond_length_angstrom": 2.054, "formation_energy_ev_per_atom": 0.091, "pressure_gpa": -3.582, "bulk_modulus_gpa": 51.035, "shear_modulus_gpa": 40.603, "hse06_gap_between_levels_at_gamma_ev": 0.593, "failures": ["It gave no response to a field. Its ε∞ was very uneven or far too large, as a level in the gap can make it, and is left out."], "structure_from_the_learned_potential": {"cubic_cell_side_angstrom": 11.975, "positions_angstrom": {"C": [[1.411, 6.642, 6.66], [8.138, 0.017, 6.593], [11.531, 1.63, 11.539], [9.208, 0.596, 1.65], [8.963, 7.059, 8.02], [8.814, 9.978, 8.799], [11.452, 8.697, 1.045], [4.847, 3.304, 7.516], [4.58, 6.54, 6.21], [0.354, 9.26, 5.491], [7.655, 4.275, 7.377], [7.445, 11.02, 3.63], [6.484, 9.342, 6.535], [8.469, 0.931, 10.566], [6.447, 11.504, 0.573], [9.039, 9.247, 5.652], [5.722, 3.946, 5.004], [10.639, 10.619, 3.338], [10.538, 10.876, 11.131], [7.505, 6.59, 5.453], [8.602, 9.499, 1.129], [3.952, 5.832, 3.129], [10.995, 11.676, 5.952]], "H": [[5.866, 1.048, 2.741], [0.579, 0.656, 3.889], [1.034, 7.331, 11.062], [3.703, 1.232, 8.939], [8.286, 4.096, 10.347], [3.416, 3.426, 9.876], [3.581, 9.967, 1.087], [6.915, 6.201, 9.794], [10.763, 3.97, 0.847], [9.924, 2.135, 6.563], [4.794, 10.866, 2.803], [7.627, 3.354, 1.559], [4.606, 11.134, 10.478], [3.538, 8.402, 9.448], [7.079, 2.075, 0.572], [0.552, 2.799, 3.315], [3.45, 6.032, 0.415], [0.593, 4.172, 11.245], [6.019, 4.477, 9.668], [1.876, 11.656, 6.024], [2.147, 2.735, 7.951]], "N": [[1.567, 9.505, 2.772], [0.233, 11.661, 1.299], [3.117, 8.22, 4.832], [11.513, 8.537, 8.142], [10.63, 6.922, 5.777], [10.295, 0.727, 8.746], [9.935, 7.987, 10.659]], "Si": [[3.375, 1.119, 0.529], [10.066, 9.242, 11.917], [6.484, 0.51, 7.437], [9.361, 1.684, 3.375], [10.619, 9.992, 5.071], [3.482, 2.667, 8.6], [0.641, 10.937, 6.484], [8.207, 10.164, 7.032], [4.466, 4.642, 6.23], [6.41, 3.608, 8.524], [7.023, 9.787, 0.079], [1.144, 0.431, 11.883], [9.879, 0.724, 7.047], [9.226, 5.105, 7.812], [6.859, 7.496, 3.897], [0.013, 3.291, 0.321], [2.579, 3.62, 5.33], [2.188, 5.147, 3.485], [5.479, 10.269, 7.832], [10.634, 5.156, 5.711], [7.221, 7.223, 8.774], [9.716, 4.333, 9.971], [7.315, 9.535, 4.781], [6.227, 7.362, 6.698], [9.934, 8.361, 8.933], [11.959, 7.742, 6.602], [5.34, 2.23, 5.93], [7.688, 6.142, 0.423], [9.857, 6.375, 11.436], [6.07, 7.725, 0.811], [6.039, 11.575, 2.436], [0.011, 10.137, 2.14], [3.349, 1.47, 4.734], [1.694, 8.941, 4.335], [3.957, 6.873, 1.538], [3.208, 9.168, 8.201], [9.033, 7.453, 6.161], [4.459, 7.108, 4.39], [0.433, 10.564, 10.613], [0.796, 9.805, 8.474], [9.449, 11.481, 9.737], [7.468, 4.655, 2.246], [10.75, 7.02, 1.674], [8.965, 10.851, 2.454], [7.107, 9.453, 9.601], [9.075, 4.076, 4.028], [10.18, 1.901, 10.12], [10.727, 0.27, 0.548], [3.604, 2.396, 2.486], [7.369, 4.626, 5.613], [1.435, 3.336, 2.234], [2.996, 7.493, 6.54], [5.196, 0.278, 11.281], [11.129, 0.339, 4.177], [0.939, 8.603, 11.838], [5.19, 4.298, 3.206], [7.741, 0.53, 4.794], [8.348, 7.792, 2.017], [7.833, 0.829, 0.357], [2.629, 8.881, 1.439], [6.816, 1.421, 9.645], [1.008, 5.212, 5.666]]}}, "structure_relaxed_by_dft": {"cubic_cell_side_angstrom": 11.975, "positions_angstrom": {"C": [[1.41, 6.607, 6.649], [8.168, 0.023, 6.57], [11.535, 1.623, 11.498], [9.198, 0.615, 1.647], [8.938, 7.065, 8.047], [8.82, 9.982, 8.789], [11.431, 8.697, 1.057], [4.767, 3.339, 7.549], [4.598, 6.554, 6.201], [0.348, 9.222, 5.492], [7.602, 4.285, 7.428], [7.473, 10.994, 3.624], [6.499, 9.345, 6.526], [8.455, 0.945, 10.548], [6.428, 11.532, 0.57], [9.047, 9.218, 5.638], [5.738, 3.937, 5.02], [10.64, 10.617, 3.334], [10.524, 10.89, 11.137], [7.505, 6.576, 5.468], [8.59, 9.508, 1.114], [4.069, 5.85, 3.059], [11.006, 11.659, 5.943]], "H": [[5.824, 1.016, 2.81], [0.498, 0.796, 3.838], [1.022, 7.337, 11.051], [3.582, 1.257, 8.923], [8.289, 4.056, 10.486], [3.357, 3.428, 9.938], [3.546, 10.01, 1.049], [6.868, 6.233, 9.806], [10.82, 3.988, 0.804], [9.978, 2.149, 6.568], [4.856, 10.755, 2.825], [7.826, 3.352, 1.579], [4.531, 11.229, 10.526], [3.56, 8.367, 9.426], [7.064, 2.108, 0.578], [0.65, 2.746, 3.032], [3.467, 6.103, 0.377], [0.517, 4.167, 11.021], [5.909, 4.523, 9.681], [1.902, 11.547, 6.049], [2.048, 2.836, 8.009]], "N": [[1.57, 9.518, 2.764], [0.22, 11.672, 1.307], [3.092, 8.181, 4.828], [11.515, 8.509, 8.148], [10.63, 6.872, 5.814], [10.296, 0.728, 8.736], [9.937, 8.002, 10.667]], "Si": [[3.373, 0.969, 0.751], [10.066, 9.26, 11.914], [6.468, 0.558, 7.38], [9.365, 1.733, 3.351], [10.622, 9.963, 5.066], [3.398, 2.713, 8.634], [0.635, 10.892, 6.481], [8.219, 10.144, 7.019], [4.471, 4.671, 6.225], [6.347, 3.632, 8.564], [7.017, 9.819, 0.045], [1.16, 0.414, 11.913], [9.914, 0.733, 7.043], [9.155, 5.114, 7.889], [6.863, 7.469, 3.894], [0.013, 3.315, 0.156], [2.589, 3.678, 5.262], [2.414, 4.96, 3.319], [5.474, 10.301, 7.803], [10.587, 5.107, 5.867], [7.197, 7.253, 8.795], [9.697, 4.33, 10.023], [7.322, 9.495, 4.771], [6.245, 7.369, 6.707], [9.925, 8.357, 8.942], [11.942, 7.721, 6.599], [5.234, 2.26, 5.982], [7.702, 6.123, 0.386], [9.874, 6.387, 11.452], [6.094, 7.725, 0.717], [6.039, 11.559, 2.438], [0.006, 10.137, 2.137], [3.263, 1.454, 4.799], [1.688, 8.945, 4.325], [4.004, 6.92, 1.508], [3.208, 9.173, 8.203], [9.029, 7.431, 6.179], [4.476, 7.104, 4.376], [0.412, 10.565, 10.617], [0.773, 9.793, 8.479], [9.439, 11.482, 9.733], [7.561, 4.654, 2.25], [10.759, 7.006, 1.725], [8.983, 10.842, 2.42], [7.084, 9.498, 9.583], [9.118, 4.115, 4.073], [10.168, 1.901, 10.099], [10.723, 0.291, 0.534], [3.671, 2.434, 2.647], [7.363, 4.622, 5.654], [1.509, 3.354, 1.965], [3.012, 7.489, 6.539], [5.181, 0.381, 11.28], [11.103, 0.328, 4.17], [0.914, 8.599, 11.838], [5.32, 4.318, 3.207], [7.969, 0.401, 4.757], [8.301, 7.782, 2.016], [7.819, 0.852, 0.349], [2.626, 8.901, 1.431], [6.802, 1.471, 9.615], [0.95, 5.001, 6.077]]}}, "run_times": ["melt and quenches on learned NEPs in LAMMPS, and an anneal on PET-MAD-S 1.6, 6 runs (111 to 113 atoms): 5,145 to 5,403 s each on 4 vCPUs (AMD EPYC).", "r²SCAN+rVV10 relaxation in VASP, 6 runs (111 to 113 atoms): 563 to 923 s each on 16 vCPUs (AMD EPYC, Intel Xeon).", "r²SCAN response to a field in VASP, 4 runs (111 to 113 atoms): 1,235 to 2,557 s each on 16 vCPUs (AMD EPYC, Intel Xeon).", "r²SCAN+rVV10 force constants in VASP, 4 runs (111 to 113 atoms): 581 to 975 s each on 16 vCPUs (AMD EPYC, Intel Xeon).", "r²SCAN+rVV10 elastic constants in VASP, 6 runs (111 to 113 atoms): 910 to 1,923 s each on 16 vCPUs (AMD EPYC, Intel Xeon).", "HSE06 levels in VASP, 4 runs (111 to 113 atoms): 91 to 169 s each on 16 vCPUs (AMD EPYC).", "r²SCAN optical spectrum in VASP, 4 runs (111 to 113 atoms): 462 to 964 s each on 16 vCPUs (AMD EPYC, Intel Xeon).", "r²SCAN response to a field in VASP (again, by damped steps, as the Born charges had missed their sum rule) (111 atoms): 11,716 s on 16 vCPUs (AMD EPYC)."]}